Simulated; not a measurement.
{"formula": "ZrNb2Al", "space_group": "P4/mmm", "property": "plasma frequency and Fermi velocity", "method": {"name": "r²SCAN", "program": "The DFT code and BoltzTraP2 26.3.1", "known_error": "In our tests on 28 metals, its plasma frequencies missed the measured ones by 13% in the median and were mostly too high, most of all in the magnets Fe and FeSn, at 1.7 and 2.6 times the measured."}, "notes": ["BoltzTraP2 interpolated the bands from 612 irreducible k-points. The sums over the Fermi surface are at 300 K, without spin–orbit coupling. The plasma frequency is Drude's, unscreened. All electrons are taken to have one mean free path λ, which isn't calculated. Correlations that make electrons heavier are left out."], "structure": {"cell": {"a": 4.017, "c": 4.615}, "sites": [["Zr", "1a", 0, 0, 0], ["Nb", "2e", 0, 0.5, 0.5], ["Al", "1c", 0.5, 0.5, 0]], "relaxed_in": "r²SCAN", "starting_structure": "a calculated one from the Alexandria database"}, "values": {"plasma_frequency_eV": 4.45, "rms_fermi_velocity_1e5_m_per_s": 3.79, "resistivity_times_mean_free_path_1e-16_ohm_m2": 10.6, "lowest_plasma_frequency_eV": 3.82, "highest_plasma_frequency_eV": 4.73, "resistivity_times_mean_free_path_along_best_axis_1e-16_ohm_m2": 9.97, "resistivity_times_mean_free_path_along_worst_axis_1e-16_ohm_m2": 12.0}, "ground_state": {"method": "r²SCAN", "program": "dft", "energy_above_hull_meV_per_atom": 95, "magnetic_order": "none"}, "notes_on_the_results": {"notes": ["The plasma frequency is 4.73 eV in the ab plane and 3.82 along c, with a root mean square of 4.45. On their own k-mesh, these sums have 0.98 states per eV and atom at the Fermi level.", "The resistivity times λ is 9.97 × 10⁻¹⁶ Ω m² in the ab plane and 12.0 along c, with a harmonic mean of 10.6."]}, "run_times": {"this_property": ["r²SCAN single point with band energies, 5 runs (4 atoms, 588 k-points): from 12 s (bands at 100 k-points) to 20 s (bands at 612 k-points) on 4 vCPUs (Intel Xeon), summing to 82 s.", "BoltzTraP2, band interpolation and Boltzmann transport, 3 runs (4 atoms, 3 bands): from 5 s (612 irreducible k-points) to 6 s (250 irreducible k-points) on 4 vCPUs (AMD EPYC), summing to 17 s.", "Together these used 6.6 vCPU-minutes."]}}